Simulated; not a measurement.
{"material": "amorphous Ge₄₂Se₅₈", "family": "selector and phase-change alloys", "design": {"base": "Se", "second": "Ge", "second_percent": 42, "third": null, "third_percent": 0, "fourth": null, "fourth_percent": 0}, "nominal_atomic_percent": {"Ge": 42.0, "Se": 58.0}, "method": "One cell of this glass, which learned potentials quenched from the melt and DFT then relaxed. One cell's values scatter about the glass's. The melts were cooled under a load, which was chosen to bring six trial glasses near their measured densities. So fast a quench leaves more disorder than a real glass has, and the composition may really crystallise or unmix. VASP then calculated the cells in r²SCAN+rVV10 at one k-point, without spin. A learned potential proposes how the ions follow a strain or a field, and directions in which it slides are pinned. That can leave one cell's modulus a fifth too high. The moduli are Voigt's averages, an upper bound. Neighbours are counted within 0.4 Å of the sum of their covalent radii but not across four-membered rings, and their means are over the atoms. The mean bond length averages each kind of bond's median. The formation energy is from the elements' crystals and molecules, with no correction. The electrons' responses are plain r²SCAN's. The spectrum is of independent electrons on a finer mesh, with the empty bands raised by HSE06's shift. Tauc's line is fitted where α is 100,000 to 400,000 per cm. The index is at 1550 nm, from that spectrum alone. The index leaves out the defects' absorption, below the Tauc gap or under 0.25 eV in r²SCAN. A nearly gapless cell's index can be a fifth from the others'.", "check_against_measurements": {"summary": "Against measurements on chalcogenide films and glasses, this method's mean error, and its root-mean-square error in a change, were: density 3% low and 4% (32 cases, and 1 with no value); Young's modulus 14% low and 20% (32 cases); index 7% high and 11% (18 cases); dielectric constant κ 4% high and 24% (8 cases, and 2 with no value); Tauc gap 22% low and 29% (27 cases). Over amorphous materials of all sorts, they were 1% high and 2% for 50 bond lengths, and 1% high and 13% for 53 coordination numbers. Between like materials the Tauc gap did no better than predicting no change. There were too few cases to judge dielectric constant κ. No formation energy or thermal conductivity was compared.", "properties": {"density": {"bar": "met", "least_change_taken_as_resolved": "10%"}, "Young's modulus": {"bar": "missed, with an error in a change of 20%, against a bar of 13% and 44% for predicting no change", "least_change_taken_as_resolved": "22%"}, "refractive index": {"bar": "missed, with an error in a change of 11%, against a bar of 3.5% and 22% for predicting no change", "least_change_taken_as_resolved": "13%"}, "mean bond length": {"bar": "missed, with an error in a change of 2.7% among films, against a bar of 2% and 22% for predicting no change", "least_change_taken_as_resolved": "4%"}, "mean coordination number": {"bar": "missed, with an error in a change of 13% (15% among films), against a bar of 10% and 69% for predicting no change", "least_change_taken_as_resolved": "17%"}}, "failed": {"Tauc gap, between like materials": "an error in a change of 29%, against a bar of 9% and 24% for predicting no change"}}, "atoms_in_the_cell": {"Ge": 42, "Se": 58}, "density_g_per_cm3": 4.462, "youngs_modulus_gpa": 21.517, "mean_coordination": 2.82, "mean_bond_length_angstrom": 2.428, "formation_energy_ev_per_atom": -0.168, "static_dielectric_constant": 13.382, "refractive_index": 2.85, "tauc_gap_ev": 1.256, "bulk_modulus_gpa": 16.074, "shear_modulus_gpa": 8.425, "electronic_dielectric_constant": 7.756, "hse06_gap_between_levels_at_gamma_ev": 1.371, "failures": [], "structure_from_the_learned_potential": {"cubic_cell_side_angstrom": 14.013, "positions_angstrom": {"Ge": [[6.62, 2.96, 7.988], [13.634, 0.071, 2.629], [3.122, 6.674, 5.661], [7.428, 0.706, 13.242], [1.605, 11.509, 9.68], [11.704, 0.149, 10.495], [8.852, 13.347, 2.043], [8.504, 3.272, 0.612], [10.19, 10.404, 3.611], [3.989, 3.21, 10.171], [4.92, 9.041, 12.689], [11.386, 5.577, 3.35], [10.129, 2.773, 8.792], [5.577, 4.664, 2.201], [3.68, 4.065, 6.699], [4.428, 10.028, 6.287], [2.46, 13.768, 10.77], [9.949, 12.222, 5.416], [13.411, 9.377, 11.529], [12.135, 6.606, 9.256], [0.288, 5.692, 13.077], [1.059, 2.243, 12.169], [12.958, 10.454, 1.073], [5.599, 10.437, 9.779], [0.07, 3.683, 4.363], [5.744, 1.546, 2.505], [10.045, 6.863, 6.706], [8.289, 13.489, 9.697], [12.4, 4.515, 11.877], [1.778, 9.872, 4.402], [2.646, 0.648, 4.676], [11.824, 2.289, 2.446], [9.898, 7.013, 10.39], [0.721, 11.942, 5.734], [1.78, 8.303, 0.215], [5.619, 12.086, 11.608], [8.888, 8.269, 3.325], [7.472, 7.481, 0.702], [5.74, 6.077, 8.751], [2.278, 5.564, 2.668], [11.512, 12.913, 7.443], [7.888, 9.865, 7.181]], "Se": [[7.581, 3.039, 2.972], [6.671, 5.363, 0.046], [1.373, 10.433, 1.041], [4.744, 11.679, 7.986], [12.326, 6.365, 6.858], [9.479, 1.384, 10.85], [10.133, 4.982, 11.86], [4.949, 1.315, 4.73], [6.202, 8.409, 6.285], [2.085, 13.638, 2.659], [4.02, 11.011, 4.232], [10.435, 12.098, 9.48], [4.885, 0.176, 10.877], [7.892, 12.442, 12.199], [9.141, 6.119, 4.572], [6.652, 4.013, 10.111], [11.897, 9.1, 13.32], [6.588, 8.287, 2.75], [3.99, 7.464, 0.177], [2.41, 13.415, 6.66], [13.581, 11.645, 7.854], [2.19, 4.266, 12.833], [4.459, 2.743, 1.013], [7.812, 9.681, 9.529], [12.924, 13.122, 4.743], [0.186, 11.549, 11.674], [1.107, 2.146, 5.78], [12.62, 12.738, 0.824], [8.443, 1.678, 7.289], [1.89, 0.269, 13.096], [10.14, 9.232, 6.782], [4.504, 1.879, 8.003], [6.153, 4.782, 6.512], [12.374, 9.48, 3.179], [7.683, 12.002, 6.238], [9.263, 11.101, 1.493], [9.488, 0.211, 4.132], [6.455, 13.486, 1.505], [10.698, 4.295, 1.303], [4.313, 11.232, 13.389], [3.445, 7.606, 3.434], [7.274, 8.816, 12.762], [0.801, 5.978, 4.665], [11.721, 3.448, 4.786], [13.54, 4.73, 9.83], [9.718, 0.71, 0.339], [13.206, 8.746, 9.283], [4.145, 8.696, 10.458], [0.353, 6.731, 1.304], [1.222, 7.73, 11.927], [12.762, 2.34, 12.745], [8.777, 5.893, 8.41], [1.441, 1.81, 9.85], [0.122, 3.338, 2.056], [2.377, 8.877, 6.791], [9.786, 7.586, 1.215], [3.232, 5.247, 8.902], [12.045, 1.18, 8.119]]}}, "structure_relaxed_by_dft": {"cubic_cell_side_angstrom": 14.161, "positions_angstrom": {"Ge": [[6.807, 3.03, 8.066], [13.67, 14.152, 3.057], [2.973, 6.531, 5.732], [7.689, 0.698, 13.029], [1.86, 11.65, 10.048], [11.798, 0.049, 11.072], [8.762, 13.471, 2.048], [8.525, 3.143, 0.503], [10.264, 10.659, 3.549], [4.204, 3.241, 10.284], [5.034, 8.987, 12.798], [11.409, 5.58, 3.196], [10.158, 2.818, 9.177], [5.672, 4.642, 2.115], [3.758, 4.061, 6.802], [4.444, 9.944, 6.361], [2.519, 13.995, 11.018], [9.961, 12.355, 5.491], [13.565, 9.618, 11.666], [12.269, 6.919, 9.251], [0.289, 5.882, 13.15], [1.072, 2.423, 12.253], [13.087, 10.601, 1.091], [5.609, 10.514, 9.838], [14.083, 3.641, 4.278], [5.77, 1.514, 2.411], [10.156, 7.035, 6.648], [8.566, 13.216, 9.904], [12.553, 4.784, 11.909], [1.647, 9.98, 4.751], [2.646, 0.715, 4.658], [11.858, 2.228, 2.339], [9.98, 7.252, 10.281], [0.911, 12.06, 6.159], [1.848, 8.455, 0.226], [5.629, 12.131, 11.716], [8.977, 8.484, 3.265], [7.607, 7.488, 0.648], [5.927, 6.15, 8.796], [2.256, 5.505, 2.622], [11.754, 13.056, 7.847], [7.874, 10.025, 7.042]], "Se": [[7.654, 2.956, 2.878], [6.731, 5.401, 14.125], [1.366, 10.544, 1.13], [4.687, 11.66, 8.009], [12.483, 6.68, 6.85], [9.459, 1.226, 11.144], [10.343, 5.512, 12.032], [4.846, 1.667, 4.611], [6.279, 8.378, 6.347], [1.985, 13.712, 2.766], [3.939, 10.951, 4.343], [10.786, 12.072, 10.07], [4.964, 0.156, 11.21], [7.942, 12.382, 12.315], [9.238, 6.307, 4.528], [6.907, 4.1, 10.182], [12.036, 9.296, 13.427], [6.664, 8.364, 2.624], [4.038, 7.491, 0.196], [2.618, 13.714, 6.702], [14.154, 12.143, 8.415], [2.18, 4.437, 12.955], [4.635, 2.732, 0.79], [7.896, 10.029, 9.431], [13.088, 12.937, 5.121], [0.269, 11.746, 11.94], [0.972, 2.123, 5.712], [12.734, 12.903, 1.072], [8.689, 1.831, 7.404], [1.836, 0.471, 13.284], [10.178, 9.404, 6.79], [4.735, 1.872, 8.162], [6.22, 4.813, 6.541], [12.38, 9.511, 3.084], [7.52, 11.951, 5.783], [9.26, 11.259, 1.43], [9.586, 0.16, 4.064], [6.372, 13.496, 1.685], [10.648, 4.252, 1.196], [4.388, 11.171, 13.494], [3.491, 7.441, 3.582], [7.383, 8.736, 12.785], [0.701, 5.926, 4.577], [11.719, 3.438, 4.686], [13.637, 5.019, 9.836], [9.753, 0.654, 0.342], [13.333, 9.074, 9.385], [4.323, 8.632, 10.546], [0.402, 6.839, 1.245], [1.241, 7.932, 12.067], [12.881, 2.561, 12.69], [8.972, 5.936, 8.337], [1.635, 1.904, 9.98], [14.151, 3.369, 1.949], [2.422, 8.775, 6.974], [9.906, 7.676, 1.191], [3.416, 5.281, 9.007], [12.13, 1.239, 8.778]]}}, "run_times": ["melt and quench on a learned NEP in LAMMPS, and an anneal on PET-MAD-S 1.6, 6 runs (100 atoms): 879 to 1,271 s each on 4 vCPUs (AMD EPYC).", "r²SCAN+rVV10 relaxation in VASP, 6 runs (100 atoms): 599 to 1,491 s each on 16 vCPUs (AMD EPYC, Intel Xeon).", "r²SCAN response to a field in VASP, 4 runs (100 atoms): 952 to 1,137 s each on 16 vCPUs (Intel Xeon).", "r²SCAN+rVV10 force constants in VASP, 4 runs (100 atoms): 426 to 960 s each on 16 vCPUs (AMD EPYC, Intel Xeon).", "r²SCAN+rVV10 elastic constants in VASP, 6 runs (100 atoms): 595 to 1,159 s each on 16 vCPUs (AMD EPYC, Intel Xeon).", "HSE06 levels in VASP, 4 runs (100 atoms): 144 to 221 s each on 16 vCPUs (AMD EPYC, Intel Xeon).", "r²SCAN optical spectrum in VASP, 4 runs (100 atoms): 330 to 411 s each on 16 vCPUs (Intel Xeon)."]}